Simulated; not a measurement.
{"formula": "AgScTe2", "space_group": "P-3m1", "property": "Raman spectrum", "method": {"name": "harmonic modes at Γ, from force constants by displacements in r²SCAN+rVV10, and Born charges and Raman tensors by perturbation theory in r²SCAN, with Placzek's formula for a powder's areas at 532 nm and 300 K, off resonance", "program": "The DFT code, with our own scripts for the modes, their symmetries and their areas", "known_error": "In our tests on 40 insulators, half of 110 measured Raman lines were met within 1.4%, and nine in ten within 7%; the line of largest area was the one that is measured strongest in 8 of 10 crystals (whose spectra we took from memory), and no efficiency was set against a measured one."}, "notes": ["Strongest means of largest area. Widths aren't calculated, and a narrow line may stand taller.", "The values leave out spin–orbit coupling.", "The remaining notes are on the crystal's structure and ground state.", "r²SCAN+rVV10 puts Cu's and Ag's filled d levels too high, so such a compound's gap is typically 0.6 to 1.1 eV too narrow, and can close.", "With spin–orbit coupling a gap in r²SCAN+rVV10 is usually too narrow, so it needn't be nearer the real one than the gap without."], "caution": "Some of these results are doubtful; see the notes after them.", "values": {"lines_allowed_by_symmetry": 2, "strongest_line_cm-1": 133, "strongest_line_percent_of_area": 77, "strongest_line_efficiency_1e-9_per_cm_per_sr": 13000, "total_efficiency_1e-9_per_cm_per_sr": 17000, "lines": [{"frequency_cm-1": 101, "symmetry": "Eg", "area_percent_of_strongest": 29, "kinetic_energy_and_motion": "Te 100%"}, {"frequency_cm-1": 133, "symmetry": "A1g", "area_percent_of_strongest": 100, "kinetic_energy_and_motion": "Te 100%"}], "optical_modes_by_where_symmetry_allows_them": {"Raman": "A1g + Eg", "infrared": "2A2u + 2Eu"}, "mean_electronic_permittivity": 14.09}, "structure": {"cell": {"a": 4.185, "c": 6.857}, "sites": [["Ag", "1a", 0, 0, 0], ["Sc", "1b", 0, 0, 0.5], ["Te", "2d", "1/3", "2/3", 0.2563]], "relaxed_in": "r²SCAN+rVV10", "starting_structure": "a calculated one from the Alexandria database"}, "ground_state": {"method": "r²SCAN+rVV10", "program": "dft", "energy_above_hull_meV_per_atom": 4, "magnetic_order": "none"}, "notes_on_the_results": {"notes": ["In the vibration at 133 cm⁻¹, with the largest move of an atom taken as 0.1 Å, the first-order changes of length include +0.06 Å for Sc–Te (2.94 Å long) and −0.06 Å for Ag–Te (2.99 Å long).", "With a least direct gap of only 1.08 eV in r²SCAN+rVV10, the Raman strengths are rough, and in our test a gap of 1.2 eV gave ZnO the wrong strongest line. They grow fast as a gap narrows, so any error in the gap shows in them, and a laser of 2.33 eV that is near the real gap, or above it, gives other strengths, by resonance.", "A separate calculation of its harmonic spectrum, by frozen waves, found no imaginary mode at its own wavevectors."]}, "run_times": {"this_property": ["r²SCAN+rVV10 finite-difference Γ-point phonons with their ground state (4 atoms, 288 k-points): 9 s on 16 vCPUs (AMD EPYC).", "r²SCAN DFPT permittivity and Born charges with their ground state (4 atoms, 288 k-points, 972-point k-mesh for the density and further k-points of its own for the field's response): 1.9 min on 4 vCPUs (AMD EPYC).", "r²SCAN DFPT Raman tensors and χ⁽²⁾ with their ground state (4 atoms, 144 k-points, 1,764-point k-mesh for the density and further k-points of its own for the field's response): 3.8 min on 16 vCPUs (Intel Xeon).", "Together these used 71 vCPU-minutes."]}}